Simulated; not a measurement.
{"formula": "C12H32Br2NiO4S6", "space_group": "P-1", "property": "band gap", "method": {"name": "HSE06, without phonons or spin–orbit coupling", "program": "dft", "known_error": "In our tests on 44 magnetic insulators of 3d metals, HSE06 missed the measured gap, mostly an edge of absorption, by 0.7 eV on average, and was usually too wide."}, "notes": ["Whether the gap is direct is judged in the zone of the magnetic cell, which is twice as large as the crystal's primitive cell and folds its bands.", "Excitations within a partly filled d shell can absorb light far below this gap.", "The remaining notes are on the crystal's structure and ground state.", "r²SCAN+rVV10 can choose the wrong magnetic order, or give one to a crystal that really has none."], "structure": {"cell": {"a": 7.515, "b": 8.846, "c": 9.045, "alpha": 94.29, "beta": 102.78, "gamma": 107.53}, "sites": [["Ni", "1a", 0, 0, 0], ["H", "2i", 0.0631, 0.2999, 0.3399], ["H", "2i", 0.0671, 0.6176, 0.3791], ["H", "2i", 0.1353, 0.5947, 0.851], ["H", "2i", 0.1695, 0.071, 0.482], ["H", "2i", 0.1802, 0.7799, 0.6592], ["H", "2i", 0.168, 0.9101, 0.3519], ["H", "2i", 0.2289, 0.5642, 0.4776], ["H", "2i", 0.2414, 0.4185, 0.2067], ["H", "2i", 0.2738, 0.503, 0.0423], ["H", "2i", 0.2906, 0.7901, 0.9394], ["H", "2i", 0.3543, 0.2717, 0.3533], ["H", "2i", 0.3852, 0.2879, 0.9465], ["H", "2i", 0.3629, 0.7509, 0.3029], ["H", "2i", 0.4334, 0.204, 0.7181], ["H", "2i", 0.4707, 0.1272, 0.3907], ["H", "2i", 0.5256, 0.3821, 0.1344], ["C", "2i", 0.0777, 0.7785, 0.7285], ["C", "2i", 0.1427, 0.7194, 0.8775], ["C", "2i", 0.1671, 0.0337, 0.3634], ["C", "2i", 0.2381, 0.3892, 0.0867], ["C", "2i", 0.3413, 0.1462, 0.3241], ["C", "2i", 0.3823, 0.3067, 0.0667], ["O", "2i", 0.2014, 0.6223, 0.3924], ["O", "2i", 0.4517, 0.8273, 0.2581], ["S", "2i", 0.0067, 0.7316, 0.0174], ["S", "2i", 0.0669, 0.981, 0.7581], ["S", "2i", 0.3369, 0.1087, 0.1219], ["Br", "2i", 0.2472, 0.3895, 0.6536]], "relaxed_in": "r²SCAN+rVV10", "starting_structure": "a measured one from the Crystallography Open Database"}, "values": {"band_gap_eV": 3.58, "gap_type": "direct", "least_direct_gap_eV": 3.58}, "ground_state": {"method": "r²SCAN+rVV10", "program": "dft", "energy_above_hull_meV_per_atom": 55, "band_gap_eV": 1.95, "magnetic_order": "antiferromagnetic"}, "notes_on_the_results": {"notes": ["The remaining notes are on the crystal's structure and ground state.", "The spins lie 7.5 Å or more apart and hardly couple, so they would be paramagnetic at all but the lowest temperatures."]}, "run_times": {"this_property": ["HSE06 single point with band energies (114 atoms, 6 k-points, bands at 6 k-points, spin-polarised): 4.5 min on 32 vCPUs (Intel Xeon)."]}}